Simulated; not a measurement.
{"formula": "Sc2CoP", "space_group": "Amm2", "property": "altermagnetism and spin splitting", "method": {"name": "r²SCAN", "program": "dft", "known_error": "Its classing of a given order agreed with a second analysis for all 137 antiferromagnets in our tests, so it is as sure as the calculated order and structure."}, "notes": ["The remaining notes are on the crystal's structure and ground state.", "r²SCAN puts the magnetic metals Cr, Fe and Co too low in energy beside many of their compounds, so one that has been made can seem unstable, most of all where that element is among its competing phases.", "r²SCAN can give a metal moments that are too large, or that the real one lacks, and can choose the wrong order."], "values": {"is_altermagnet": false, "largest_spin_moment_within_a_sphere_μB": 1.21}, "structure": {"cell": {"a": 3.794, "b": 3.593, "c": 9.815}, "sites": [["Sc", "2a", 0, 0, 0], ["Sc", "2b", 0.5, 0, 0.2828], ["Co", "2a", 0, 0, 0.7156], ["P", "2b", 0.5, 0, 0.5693]], "relaxed_in": "r²SCAN", "starting_structure": "a calculated one from the Alexandria database"}, "ground_state": {"method": "r²SCAN", "program": "dft", "energy_above_hull_meV_per_atom": 36, "magnetic_order": "antiferromagnetic"}, "notes_on_the_results": {"notes": ["In the calculated order, spins are parallel out to 3.79 Å, and opposed in half of the Co–Co pairs at 5.23 Å and in all at 6.46 Å. The real crystal's pattern can be another.", "It isn't an altermagnet, since a translation takes one spin's atoms to the other's, which makes the two spins' bands the same at every k-point. None of the orders that were searched is one."]}}